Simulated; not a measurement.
{"formula": "Cs2NaVCl6", "space_group": "Fm-3m", "property": "lattice thermal conductivity", "of": {"temperature_K": 600}, "method": {"name": "the phonons' Boltzmann equation with three-phonon, four-phonon and isotope scattering but none by spins, and wave-like tunnelling between branches, on forces from r²SCAN+U+rVV10", "program": "The DFT code, phono3py 4.13 and FourPhonon 1.3, with our own scripts for the force constants", "known_error": "In our tests near 300 K, some in PBEsol, crystals that were too anharmonic for this method or had imaginary modes came out at 0.3 to 4 times the measured value."}, "notes": ["Wavevectors q are in the reciprocal axes of the conventional cell.", "The remaining notes are on the crystal's structure and ground state.", "In our tests on five chlorides and bromides, the gap in r²SCAN with a U was up to 1.5 eV too narrow.", "r²SCAN+U+rVV10 can choose the wrong magnetic order, or give one to a crystal that really has none."], "caution": "Some of these results are doubtful; see the notes after them.", "values": {"conductivity_W_per_m_K": null}, "structure": {"cell": {"a": 10.259}, "sites": [["Cs", "8c", 0.25, 0.25, 0.25], ["Na", "4a", 0, 0, 0], ["V", "4b", 0.5, 0.5, 0.5], ["Cl", "24e", 0.2664, 0, 0]], "relaxed_in": "r²SCAN+U+rVV10 (U = 1 eV on V)", "starting_structure": "a measured one from the Crystallography Open Database"}, "ground_state": {"method": "r²SCAN+U+rVV10", "program": "dft", "energy_above_hull_meV_per_atom": 0, "magnetic_order": "ferromagnetic", "kind_of_order_is_decided_in_this_method": false}, "notes_on_the_results": {"notes": ["Those differ slightly, which adds to the error of any difference between the runs, and can by itself fail a check.", "The conductivity isn't settled, since in displacements as large as thermal motion's at 600 K the cubic forces are 32.3% of the harmonic ones, and we trust force constants of the lattice at rest only up to 30%. The fitted force constants give no imaginary phonon.", "Its phonons' widths are on average 13.4% of their frequencies, where we trust this perturbation theory only up to 8%. Without four-phonon scattering, whose calculated rates are unsure once they are so high, the mean width would be 7.7%. The solution itself came to 0.51 W/(m K), as a mean over directions. That and the figures below may be far off, and count as no values. In our tests, crystals that were too anharmonic mostly came out at 0.4 to 0.9 times their measured conductivities, but CuI at 4 times. The force constants were fitted to the forces in 52 randomly displaced supercells, with Born charges found by perturbation theory with PBEsol+U, on the crystal as relaxed in that, with a U of 2.4 eV on V.", "The forces are those of the ferromagnetic state that was calculated, at 0 K. Its spins or orbitals then have less symmetry than the crystal, so the fit averages the force constants over their domains, and misses the harmonic forces by 4.9%. Heat that the spins carry is left out, and so is their scattering of phonons. That scattering would lower the lattice's part, above all where the spins are disordered. In our test at 300 K, MnF₂, MnO and MnTe, and NiO and Fe₂O₃ with a U, came out at 0.7 to 1.4 times their measured conductivities, but Cr₂O₃ at 3.4 times.", "The heat capacity is 1.51 MJ/(m³ K). In displacements as large as classical thermal motion's, the cubic forces are 32% of the harmonic ones. The strongest bonds set that figure, which says little of a loosely held atom. Over all the modes, most of which carry little heat, the phonons' widths are on average 13.4% of their frequencies, and would be 7.7% without four-phonon scattering. Four-phonon collisions make 25% of the scattering of those that carry the heat.", "Half of the heat is carried by phonons below 35 cm⁻¹, and nine tenths below 190, in a spectrum that reaches 339 and whose widest gap runs from 249 to 289. Half is carried by free paths of over 5.7 nm, in modes that hold 0.92% of the heat capacity. Half is carried by phonons that are faster than 1.8 km/s, and half by those that live longer than 3.1 ps. These medians follow whichever modes still carry the heat, so more scattering can raise them.", "By frequency, in steps of 25 cm⁻¹ from zero, the shares of the heat are 29, 41, 8, 6, 0, 1, 2, 7, 2 and 1%, with 4% above 250. By branch, counted from the lowest at each wavevector, the first 6 carry 22, 23, 28, 1, 1 and 1%, and the other 24 together 24%.", "These are the 8 modes with the largest shares of the heat on this mesh of 729 wavevectors, each with its number of equivalent wavevectors, its frequency, speed and lifetime, and their joint share: branch 3 at q = (1/9, 1/9, 1/9), ×8, 23 cm⁻¹, 3.5 km/s, 9.6 ps, 10.9%; branch 1 at q = (1/9, 1/9, 1/9), ×8, 14 cm⁻¹, 2.1 km/s, 10 ps, 4.2%; branch 2 at q = (1/9, 1/9, 1/9), ×8, 14 cm⁻¹, 2.1 km/s, 10 ps, 4.2%; branch 3 at q = (2/9, 0, 0), ×6, 26 cm⁻¹, 3.2 km/s, 5.9 ps, 4.2%; branch 3 at q = (2/9, 2/9, 0), ×12, 36 cm⁻¹, 3.0 km/s, 3.8 ps, 3.7%; branch 3 at q = (1/3, 1/9, 1/9), ×24, 41 cm⁻¹, 2.6 km/s, 2.4 ps, 3.4%; branch 1 at q = (2/9, 2/9, 0), ×12, 22 cm⁻¹, 2.0 km/s, 7.3 ps, 3.2%; branch 1 at q = (1/3, 1/9, 1/9), ×24, 25 cm⁻¹, 1.8 km/s, 4.6 ps, 3.0%. The modes nearest Γ also stand for the longer waves that the mesh misses, so their shares, and those of the lowest frequencies, depend on the mesh. The four-phonon rates are sampled at random, so the lifetime and share of a mode that is scattered mostly that way can be far off.", "It would be 30% higher without four-phonon scattering, the same with one isotope of each element, and 1% lower by relaxation times, which treat every collision as resisting the flow. Tunnelling between modes gives 35% of it, or 0.18 W/(m K), which is left out of the shares of the heat above. Our own correction for the longest sound waves, which phono3py's mesh samples poorly, gives 9% of the conductivity. In grains of 100 nm, whose walls scatter every phonon, it is 0.48 W/(m K), or 94% as much. That includes 0.18 W/(m K) of tunnelling, which was calculated again with the walls' scattering added to the modes' widths. Of the heat in those grains, tunnelling aside, half is carried below 36 cm⁻¹ and nine tenths below 192, and the lowest three branches carry 71%. Tunnelling isn't calculated again for the mean values without four-phonon scattering and with one isotope of each element, but is held at 0.18 W/(m K).", "By the fitted force constants, the lowest optical mode at Γ is 57 cm⁻¹, with 98% of its kinetic energy on Cs; and the lowest mode of the waves that double the cell, at L, is 44 cm⁻¹, moving the atoms mostly across the wavevector, with 73% of its kinetic energy on Cs and 22% on Cl. A mode can be low because its atoms are heavy, so these shares needn't show which atom is held most loosely.", "At 600 K its phonons are strongly damped. Heat then also shifts their frequencies, which is left out, and can change the value by a third or more.", "A separate calculation of its harmonic spectrum, by frozen waves, found no imaginary mode at its own wavevectors.", "The remaining notes are on the crystal's structure and ground state.", "The magnetic order is undecided, since the lowest states are too close to rank with confidence. The spins lie 7.3 Å or more apart and hardly couple, so they would be paramagnetic at all but the lowest temperatures.", "The gap depends on the order: in r²SCAN+U+rVV10 and on the same k-points, another state, with opposed spins and no net moment, has a gap that is 0.11 eV wider."]}, "run_times": {"this_property": ["Drawing of randomly displaced supercells: 1 s on 4 vCPUs (AMD EPYC).", "r²SCAN+U+rVV10 single point, 53 runs (spin-polarised): from 28 s (30 atoms, 9 k-points) to 8.0 min (50 atoms, 16 k-points) on 16 vCPUs (AMD EPYC), summing to 88 min.", "r²SCAN+U+rVV10 single point, 3 runs (spin-polarised): from 27 min (40 atoms, 12 k-points) to 44 min (50 atoms, 9 k-points) on 16 vCPUs (AMD EPYC), summing to 1.7 h.", "PBEsol+U single point, 4 runs (10 atoms, spin-polarised): from 6 s (3×3×3 k-mesh, light settings) to 14 s (50 k-points) on 4 vCPUs (AMD EPYC), summing to 37 s.", "PBEsol+U search for the lowest filling of the orbitals, 2 runs (10 atoms, 2×2×2 k-mesh, spin-polarised, light settings): 3 to 54 s each on 4 vCPUs (AMD EPYC).", "PBEsol+U relaxation (10 atoms, 50 k-points, spin-polarised, 5 steps): 22 s on 4 vCPUs (AMD EPYC).", "PBEsol+U relaxation (10 atoms, 5×5×5 k-mesh, spin-polarised, 2 steps): 7 s on 16 vCPUs (AMD EPYC).", "PBEsol+U single point with band energies, 2 runs (10 atoms, 5×5×5 k-mesh, spin-polarised): 14 s (bands at 8 k-points) and 18 s (bands at 33 k-points) on 4 vCPUs (AMD EPYC).", "PBEsol+U DFPT permittivity and Born charges with their ground state (10 atoms, 4×4×4 k-mesh, further k-points of its own for the field's response, spin-polarised): 41 s on 16 vCPUs (AMD EPYC).", "phono3py and FourPhonon, phonon Boltzmann transport with three-phonon scattering and randomly sampled four-phonon processes, after a fit of force constants to given forces (10 atoms, 729 three-phonon q-points): 54 s on 16 vCPUs (Intel Xeon).", "Together these used 51 vCPU-hours."]}}